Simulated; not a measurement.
{"formula": "InSbTe2", "space_group": "P2_1/m", "property": "Mössbauer parameters", "of": {"nucleus": "121Sb"}, "method": {"name": "r²SCAN+rVV10", "program": "dft", "known_error": "In our tests its isomer shifts missed 16 measured ones by 0.5 mm/s on average, and its quadrupole couplings missed 83 measured ones of various elements, three of them Sb's, by 10% in the median."}, "notes": ["The parameters are for atoms at rest. Velocities are for the γ ray of 37.13 keV. The coupling is eQVzz, for the ground level's tabulated quadrupole moment Q of −543 mb (Stone, IAEA, INDC(NDS)-0833, 2021).", "The isomer shift is against InSb, from the density at the nucleus by a straight line that is fitted to the measured shifts of 16 sites. In our tests that line put InSb itself at +0.47 mm/s, and not at zero. How well it ranks similar crystals hasn't been tested.", "Spin–orbit coupling is left out, which can move the gradients at and beside In, Sb and Te. In our tests it moved some heavy elements' by next to nothing, and Bi's in Bi₂Se₃ by over half."], "structure": {"cell": {"a": 4.458, "b": 4.457, "c": 12.799, "beta": 99.96}, "sites": [["In", "2e", 0.0658, 0.25, 0.1288], ["Sb", "2e", 0.3209, 0.25, 0.6427], ["Te", "2e", 0.1882, 0.25, 0.3755], ["Te", "2e", 0.4322, 0.25, 0.8671]], "relaxed_in": "r²SCAN+rVV10", "starting_structure": "a calculated one from the Alexandria database"}, "values": {"sites": {"Sb": {"isomer_shift_mm_per_s": -5.06, "quadrupole_coupling_mm_per_s": -3.64, "Vzz_1e21_V_per_m2": 8.3, "asymmetry": 0.06, "Vzz_axis": "towards a neighbouring Te"}}}, "ground_state": {"method": "r²SCAN+rVV10", "program": "dft", "energy_above_hull_meV_per_atom": 108, "magnetic_order": "none"}, "notes_on_the_results": {"notes": ["By Löwdin's projections, Sb's valence shell holds 1.90 s and 2.88 p electrons, of which the p orbital along the axis of Vzz holds 0.88 electrons, and the two across it 1.00 each on average. These counts move charge from anions to cations, so they compare only between sites with like neighbours, and to about 0.03 electron. In our tests an imbalance of under 0.2 electron followed the gradient poorly. In a few test crystals an s electron was worth about −19 mm/s of shift, and a p electron +1.", "The remaining notes are on the crystal's structure and ground state.", "The crystal's structure is within 0.1 Å of space group Cmcm.", "Another structure of this formula, one built by analogy with a form of TlSbTe₂, in space group R-3m, lies 20 meV per atom below the crystal."]}, "run_times": {"this_property": ["r²SCAN+rVV10 single point with electric field gradients, 2 runs (8 atoms): 22 s (792 k-points) and 30 s (1,650 k-points) on 16 vCPUs (AMD EPYC).", "r²SCAN+rVV10 single point (8 atoms, 378 k-points): 17 s on 16 vCPUs (AMD EPYC).", "Together these used 18 vCPU-minutes."]}}